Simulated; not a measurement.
{"formula": "SrSeO3", "space_group": "Pnma", "property": "dielectric response", "method": {"name": "r²SCAN perturbation theory, at 0 K", "program": "dft", "known_error": "In our tests against measurements, in r²SCAN, electronic permittivities of main-group and closed-shell compounds were typically 4% too high (65 crystals), and static ones under 20 were 4% off (85, mostly measured at room temperature)."}, "notes": ["The indices and the reflectance, at normal incidence, hold well below the gap and above the vibrations, and the polarisability is by Clausius and Mossotti's relation. A single permittivity is a mean over directions, and the single index and the reflectance follow from the mean electronic permittivity. The principal indices are listed lowest first, and the birefringence is their spread.", "Tensors have x along a and y in the plane of a and b, and a Born tensor is that of the atom at its site's listed position, with a row for each direction of the field. An element's sites are numbered in the structure's order.", "The listed frequencies are harmonic, at Γ and transverse, with each degenerate set given once. Stability away from Γ wasn't calculated.", "The remaining notes are on the crystal's structure and ground state.", "The gap in r²SCAN is typically 20 to 30% too narrow, by our tests."], "structure": {"cell": {"a": 12.519, "b": 5.475, "c": 4.467}, "sites": [["Sr", "4c", 0.1498, 0.25, 0.0279], ["Se", "4c", 0.421, 0.25, 0.9983], ["O", "4c", 0.4452, 0.25, 0.6241], ["O", "8d", 0.1647, 0.5103, 0.5331]], "relaxed_in": "r²SCAN", "starting_structure": "a calculated one from the Materials Project"}, "values": {"static_permittivity": 11.1, "electronic_permittivity": 3.24, "ionic_permittivity": 7.81, "refractive_index": 1.8, "principal_refractive_indices": [1.758, 1.819, 1.824], "birefringence": 0.066, "reflectance_below_the_gap": 0.082, "electronic_polarisability_Å3_per_formula_unit": 7.82, "static_permittivity_tensor": [[8.28, 0, 0], [0, 16.8, 0], [0, 0, 8.11]], "electronic_permittivity_tensor": [[3.09, 0, 0], [0, 3.31, 0], [0, 0, 3.33]], "born_charges_e": [{"site": "Sr", "mean": 2.57, "tensor": [[2.66, 0, 0.04], [0, 2.49, 0], [-0.07, 0, 2.57]]}, {"site": "Se", "mean": 2.46, "tensor": [[1.95, 0, -0.62], [0, 2.82, 0], [-0.52, 0, 2.61]]}, {"site": "O1", "mean": -1.68, "tensor": [[-1.23, 0, 0.64], [0, -1.18, 0], [0.09, 0, -2.64]]}, {"site": "O2", "mean": -1.67, "tensor": [[-1.69, 0.26, -0.01], [0.75, -2.06, 0.04], [-0.21, 0.29, -1.27]]}], "infrared_active_frequencies_cm-1": [68, 73, 123, 140, 141, 142, 156, 176, 194, 231, 240, 369, 393, 406, 441, 461, 705, 724, 742, 795, 817], "permittivity_that_each_adds": [0.02, 3.54, 0.05, 0.24, 0.44, 0.73, 0.91, 0.27, 0.33, 0.17, 0.03, 0.08, 0.12, 0.09, 0.15, 0.1, 0.27, 0.06, 0.19, 0.04, 0.0], "other_optical_frequencies_cm-1": [43, 44, 58, 83, 86, 89, 92, 104, 110, 113, 120, 127, 156, 160, 171, 175, 176, 194, 200, 209, 210, 224, 361, 364, 371, 389, 404, 456, 476, 710, 734, 738, 742, 745, 808, 809], "highest_polar_longitudinal_frequency_cm-1": 821}, "ground_state": {"method": "r²SCAN", "program": "dft", "energy_above_hull_meV_per_atom": 0, "magnetic_order": "none"}, "notes_on_the_results": {"notes": ["Of the 7.81 that the ions add to the mean permittivity, 3.54 comes from the vibration at 73 cm⁻¹ (kinetic energy 49% O, 37% Sr and 14% Se), 0.91 from that at 156 cm⁻¹ (58% Sr, 28% Se and 14% O) and 0.73 from that at 142 cm⁻¹ (46% Sr, 40% Se and 14% O). The polar vibrations' mean frequency, weighted by what each adds and taken over inverse squares, is 99 cm⁻¹.", "The lowest optical vibration's kinetic energy is 52% Se and 41% O, and the highest one's 87% O and 13% Se.", "The structure's symmetry forbids piezoelectricity."]}, "run_times": {"this_property": ["r²SCAN DFPT Γ-point phonons, permittivity and Born charges with their ground state (20 atoms, 40 k-points, further k-points of its own for the field's response): 56 s on 16 vCPUs (AMD EPYC)."]}}